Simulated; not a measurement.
{"formula": "Y3SiS2", "space_group": "Immm", "property": "optical response and colour of a metal", "method": {"name": "r²SCAN", "program": "dft", "known_error": "In our tests on 21 metals, its reflectance near 633 nm missed the measured one by 4 percentage points in the median, but by 19 to 28 in copper, TiN and AuAl₂, and in an earlier test by 38 in VN."}, "notes": ["The spectrum is that of independent particles, without local fields or spin–orbit coupling. The free electrons' damping isn't calculated, but taken as 0.1 eV. The transitions between bands are smeared by 0.1 eV, and their lifetimes, which would smooth peaks and dips, are left out.", "A reflectance is a flat surface's at normal incidence, and the colour is that of its mirror reflection in daylight. They and ε are means over polarisations. The film is free-standing and has that mean ε, and the sunlight is AM1.5G. The sphere is far smaller than the wavelength, and a value for a range is a mean over photon energy.", "The lowest plasmon is taken as the first energy at which ε₁ rises through zero with an ε₂ under 2, or under 5 if that zero is sharp. The strongest peak of energy loss can lie far higher. Over 8 eV ε₁ often grazes zero, so the plasmon can be many eV wide, and another zero could have counted. Its energy hasn't been tested against measurement."], "structure": {"cell": {"a": 4.006, "b": 5.639, "c": 12.016}, "sites": [["Y", "2a", 0, 0, 0], ["Y", "4i", 0, 0, 0.336], ["Si", "2d", 0.5, 0, 0.5], ["S", "4j", 0.5, 0, 0.1675]], "relaxed_in": "r²SCAN", "starting_structure": "a calculated one from the Materials Project"}, "values": {"unscreened_plasma_energy_of_free_electrons_eV": 4.15, "least_unscreened_plasma_energy_over_polarisations_eV": 3.98, "polarisation_of_plasmon_and_onset": "along b", "lowest_plasmon_eV": 16.79, "interband_onset_eV": null, "reflectance_percent": {"450 nm": 30, "550 nm": 31, "633 nm": 31, "650 nm": 30}, "permittivity_at_633_nm": {"ε1": 5.3, "ε2": 7.4}, "interband_ε2": {"0.5 eV": 9.1, "0.75 eV": 3.6, "1 eV": 3.5, "1.25 eV": 3.9, "1.5 eV": 3.9, "2 eV": 7.3, "3 eV": 7.6, "5 eV": 6.0}, "colour_CIELAB": {"L*": 62, "a*": 1, "b*": 1, "C*": 1}, "sunlight_absorbed_by_an_opaque_piece_percent": 60, "daylight_through_a_10_nm_film_percent": 49, "width_of_hyperbolic_range_eV": 0.0, "absorption_of_a_small_sphere_in_water_um2_per_um3": {"400 to 700 nm": 16, "700 to 1350 nm": 15}, "mean_interband_ε2_from_800_to_2500_nm": 4.2}, "ground_state": {"method": "r²SCAN", "program": "dft", "energy_above_hull_meV_per_atom": 0, "magnetic_order": "none"}, "notes_on_the_results": {"notes": ["The free electrons' plasma energy is 4.15 eV (4.0 along a, 4.4 along b and 4.0 along c). The plasmon is given for light polarised along b, where the crystal conducts best. That polarisation's ε₁ first rises through zero at 1.33 eV, but with an ε₂ of 4.7 that is too damped to count as a plasmon. With such a loss a zero counts only if its width is under a fifth of its energy, and this one's width is 0.47 eV. The lowest zero that is sharp, or has little loss, is the plasmon at 16.79 eV. By axis, the lowest plasmons are: none under 8 eV (a zero at 1.42 eV is too damped) along a, none under 8 eV (a zero at 1.33 eV is too damped) along b and 1.26 eV along c.", "Up to 8 eV, the mean ε₂ of the transitions between bands has a local peak of 7.9 at 3.2 eV. For light polarised along b, the ε₂ of the transitions between bands is already over 1 at 0.3 eV, the lowest energy that is looked at, so no onset is given. A clear window, in which it stays under 1 just above the plasmon, is looked for only where the plasmon lies under 5 eV.", "At 633 nm, depending on the polarisation, it reflects 29% along a, 30% along b and 33% along c, a contrast of 4 points.", "Between 0.5 and 5 eV, a small sphere of it in water absorbs with its most prominent peak at 1.15 eV, where its cross-section for each volume is 28 μm² per μm³ and ε is −3.1 + 2.5i for the polarisation that absorbs most. By 5 eV that cross-section has risen further, to 43. The sphere's plasmon needs ε₁ near −3.5 and a small ε₂.", "From 7.55 eV to 8 eV, the highest that is looked at, ε₁ is negative for one polarisation and positive for another, and that is the widest of several such stretches. But to count as hyperbolic it has to be larger in size than ε₂ in both, and no such range is 0.05 eV wide. Within that stretch it comes nearest at 7.88 eV, where ε is −0.54 + 6.0i along a, 0.31 + 5.7i along b and −0.17 + 5.9i along c."]}, "run_times": {"this_property": ["r²SCAN single point with independent-particle optics (6 atoms, 480 k-points, 54 empty bands, k·p interpolation between the k-points): 21 min on 4 vCPUs (AMD EPYC)."]}}